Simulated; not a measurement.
{"formula": "LaTiSb2", "space_group": "P4/nmm", "property": "altermagnetism and spin splitting", "method": {"name": "r²SCAN+rVV10", "program": "dft", "known_error": "Its classing of a given order agreed with a second analysis for all 137 antiferromagnets in our tests, so it is as sure as the calculated order and structure."}, "notes": ["The values leave out spin–orbit coupling.", "The remaining notes are on the crystal's structure and ground state.", "r²SCAN+rVV10 can give a metal moments that are too large, or that the real one lacks, and can choose the wrong order."], "caution": "The crystal's structure or ground state is in some doubt; see the notes after the results.", "structure": {"origin_choice": 2, "cell": {"a": 4.308, "c": 11.454}, "sites": [["La", "2c", 0.25, 0.25, 0.2768], ["Ti", "2a", 0.75, 0.25, 0], ["Sb", "2b", 0.75, 0.25, 0.5], ["Sb", "2c", 0.25, 0.25, 0.8364]], "relaxed_in": "r²SCAN+rVV10", "starting_structure": "a calculated one from the Open Quantum Materials Database"}, "values": {"is_altermagnet": false, "largest_spin_moment_within_a_sphere_μB": 1.0}, "ground_state": {"method": "r²SCAN+rVV10", "program": "dft", "energy_above_hull_meV_per_atom": 84, "magnetic_order": "antiferromagnetic", "kind_of_order_is_decided_in_this_method": false}, "notes_on_the_results": {"notes": ["In the calculated order, spins are parallel out to 10.98 Å, and opposed in all of the Ti–Ti pairs at 11.45 Å and in all at 11.85 Å. The real crystal's pattern can be another.", "It isn't an altermagnet, since a translation takes one spin's atoms to the other's, which makes the two spins' bands the same at every k-point. None of the orders that were searched is one.", "The remaining notes are on the crystal's structure and ground state.", "The magnetic order is undecided, since the lowest states are too close to rank with confidence."]}}